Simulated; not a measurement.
{"formula": "In2O3", "space_group": "R-3c", "property": "point defect", "of": {"defect": "interstitial O"}, "method": {"name": "DD-RSH-CAM supercell at one k-point, with the atoms held where r²SCAN left them after a search in PBEsol, and corrected for its size", "program": "VASP 6.6.1, with our DFT code for the band gap and the permittivities, and pydefect 0.10.1 for the correction", "known_error": "This sort of defect wasn't checked systematically, but donors' levels deeper than 0.1 eV were 0.4 eV from measured ones on average, and anion vacancies' 0.2 eV."}, "notes": ["Charges from +2 to −2 were calculated, in a supercell of 60 atoms whose images lie 9.7 Å apart. There, at one mean-value k-point, away from Γ, VASP relaxed 18 defect structures with PBEsol, and then, with r²SCAN, the best at each charge that the defect held. A relaxation stops, often at its first step in the second functional, once it is predicted to gain under 4 meV more in the first or 8 meV in the second, and that gain is counted. One that runs out of steps may have up to 50 meV left. The size correction (after Kumagai and Oba) uses a static permittivity of 11.1 to 14.0 by axis.", "Each charge's spin was chosen in PBEsol, at a k-point that splits degenerate levels, so a higher one may be the true one. Only the nearest neighbours are listed, so longer bonds may be left out.", "The remaining notes are on the crystal's structure and ground state.", "The measured crystal that matches it was made under high pressure, and may be only metastable at normal pressure.", "A real form can lie above another if it is made at high pressure or temperature. DFT can also misrank two forms, as r²SCAN puts rutile above anatase, and hcp Co above bcc.", "The gap of an oxide of Zn, Cd, In or tetravalent Sn in r²SCAN is often half the real one."], "caution": "Some of these results are doubtful; see the notes after them.", "values": {"host_band_gap_eV": 3.7, "stable_charges": [2, 1, 0], "transition_levels": [{"charges": "+2/+1", "above_valence_band_eV": 0.79, "below_conduction_band_eV": 2.91}, {"charges": "+1/0", "above_valence_band_eV": 1.67, "below_conduction_band_eV": 2.03}]}, "structure": {"cell": {"a": 5.508, "c": 14.561}, "sites": [["In", "12c", 0, 0, 0.143], ["O", "18e", 0.2966, 0, 0.25]], "relaxed_in": "r²SCAN", "starting_structure": "a measured one from the Crystallography Open Database"}, "ground_state": {"method": "r²SCAN", "program": "our DFT code", "energy_above_hull_meV_per_atom": 21, "magnetic_order": "none"}, "notes_on_the_results": {"notes": ["VASP then ran DD-RSH-CAM on six of the defect's structures and on the perfect cell, with the atoms held. Those are the states that were stable in r²SCAN or might become so, and the hybrid hasn't tested any other charge. The valence-band top is the perfect cell's highest level, moved by r²SCAN's step from its k-point to the true top, and the gap of 3.7 eV is DD-RSH-CAM's by our DFT code. DD-RSH-CAM's share of exact exchange falls from 100% at short range to 22% at long range, which is the inverse of the crystal's electronic permittivity, and is half way between at 0.3 Å.", "As the Fermi level rises through the gap, the defect's charge goes from +2 to +1, then 0. (+2/+1) lies 0.79 eV above the valence-band top and 2.91 eV below the conduction-band bottom. (+1/0) lies 1.67 eV above the valence-band top and 2.03 eV below the conduction-band bottom. No negative state was found to be stable in the gap (though the crossing (0/−2) lies only 0.15 eV inside the conduction band).", "Counting from the valence-band top, the study from r²SCAN's energies, in HSE06's gap of 2.7 eV, has (+2/+1) at 0.46 eV; (+1/0) at 1.06 eV. That puts (+2/+1) 2.28 eV and (+1/0) 1.68 eV below HSE06's conduction-band bottom.", "At a charge of 0, it has 1 O at 1.55 Å, and one O atom has moved 0.8 Å away from it. At a charge of +1, with one unpaired electron and 85% of the atoms' spin on two O, it has 1 O at 1.43 Å, and one O atom has moved 0.7 Å away from it. At a charge of +2, with two unpaired electrons and 70% of the atoms' spin on two O, it has 1 O at 1.40 Å.", "At a charge of +1, DD-RSH-CAM leaves a force of 3.5 eV/Å, net of any in the perfect cell, on an atom, so that state might gain up to some tenths of an eV by relaxing.", "In the study in r²SCAN, the last hole at a charge of +2 is bound hardly more deeply, if at all, than one that traps itself in the perfect crystal, which gains 0.34 eV with its self-interaction avoided. So it may belong or pass to the host, and that charge may not be stable. In our tests on nine oxides of Zn, Cd or main-group metals, DD-RSH-CAM's gap was always wider than the measured one, by 0.7 eV on average. So this gap may be too wide, and levels may lie nearer one edge or both than is given.", "The remaining notes are on the crystal's structure and ground state.", "The crystal lies 21 meV per atom above another structure of this formula, a measured one (COD 2310009) in space group Ia-3."]}, "run_times": {"this_property": ["Our DFT code, r²SCAN DFPT permittivity and Born charges with their ground state (10 atoms, 5×5×5 k-mesh, further k-points of its own for the field's response): 57 s on 4 vCPUs (Intel Xeon 6975P-C).", "Our DFT code, RPA@r²SCAN dielectric matrix at one q-point with its ground state (10 atoms, 4 k-points, 1,145 empty bands, 150 eV screening cutoff): 6 s on 16 vCPUs (AMD EPYC).", "Our DFT code, DD-RSH-CAM single point (10 atoms, 4×4×4 k-mesh): 13 s on 16 vCPUs (AMD EPYC).", "Our DFT code, DD-RSH-CAM's screened stand-in single point with band energies (10 atoms, 4×4×4 k-mesh, bands at 1 k-point): 38 s on 16 vCPUs (Intel Xeon).", "Our DFT code, r²SCAN single point (10 atoms, 4×4×4 k-mesh): 6 s on 4 vCPUs (Intel Xeon Platinum 8488C).", "Our DFT code, HSE06 single point with band energies, 2 runs (10 atoms, 4×4×4 k-mesh, bands at 1 k-point): 9 to 13 s each on 16 vCPUs (AMD EPYC).", "Our DFT code, r²SCAN single point with band energies (10 atoms, 196 k-points, bands at 4 k-points): 11 s on 4 vCPUs (Intel Xeon).", "Our DFT code, r²SCAN DFPT Γ-point phonons, permittivity and Born charges with their ground state (10 atoms, 5×5×5 k-mesh, further k-points of its own for the field's response): 52 s on 4 vCPUs (Intel Xeon 6975P-C).", "pydefect, finite-size charge corrections, 30 runs: 2 to 4 s each on 4 vCPUs, summing to 66 s.", "Its runs, timed or not, include those on the perfect crystal, and the semilocal search for the defect's structures."]}}